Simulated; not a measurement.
{"formula": "Sr2Au3Sn6", "space_group": "P-62m", "property": "plasma frequency and Fermi velocity", "method": {"name": "r²SCAN", "program": "The DFT code and BoltzTraP2 26.3.1", "known_error": "In our tests on 28 metals, its plasma frequencies missed the measured ones by 13% in the median and were mostly too high, most of all in the magnets Fe and FeSn, at 1.7 and 2.6 times the measured."}, "notes": ["BoltzTraP2 interpolated the bands from 7176 irreducible k-points. The sums over the Fermi surface are at 300 K, without spin–orbit coupling. The plasma frequency is Drude's, unscreened. All electrons are taken to have one mean free path λ, which isn't calculated. Correlations that make electrons heavier are left out.", "The remaining notes are on the crystal's structure and ground state.", "r²SCAN puts grey tin, the reference for Sn, about 0.1 eV per atom too far below white tin, the metal (against the real difference in Mehl et al., arXiv:2010.07168). So a metal's formation energy can be about 0.1 eV too high for each Sn atom, as our fit to measured intermetallics also finds, with a wide scatter. That changes its energy above the hull only where elemental Sn is a competing phase."], "values": {"plasma_frequency_eV": 3.38, "rms_fermi_velocity_1e5_m_per_s": 5.91, "resistivity_times_mean_free_path_1e-16_ohm_m2": 27.2, "lowest_plasma_frequency_eV": 2.98, "highest_plasma_frequency_eV": 4.07, "resistivity_times_mean_free_path_along_best_axis_1e-16_ohm_m2": 19.2, "resistivity_times_mean_free_path_along_worst_axis_1e-16_ohm_m2": 34.4}, "structure": {"cell": {"a": 8.435, "c": 4.829}, "sites": [["Sr", "2c", "1/3", "2/3", 0], ["Au", "3g", 0.3593, 0, 0.5], ["Sn", "3f", 0.2059, 0, 0], ["Sn", "3g", 0.6777, 0, 0.5]], "relaxed_in": "r²SCAN", "starting_structure": "a calculated one from the Alexandria database"}, "ground_state": {"method": "r²SCAN", "program": "dft", "energy_above_hull_meV_per_atom": 77, "magnetic_order": "none"}, "notes_on_the_results": {"notes": ["The plasma frequency is 2.98 eV in the ab plane and 4.07 along c, with a root mean square of 3.38. On their own k-mesh, these sums have 0.34 states per eV and atom at the Fermi level.", "The resistivity times λ is 34.4 × 10⁻¹⁶ Ω m² in the ab plane and 19.2 along c, with a harmonic mean of 27.2."]}, "run_times": {"this_property": ["r²SCAN single point with band energies (11 atoms, 200 k-points, bands at 42 k-points): 42 s on 4 vCPUs (AMD EPYC).", "r²SCAN single point with band energies, 17 runs (11 atoms, 200 k-points): from 19 s (bands at 80 k-points) to 1.7 min (bands at 1,435 k-points) on 16 vCPUs, summing to 16 min.", "BoltzTraP2, band interpolation and Boltzmann transport, 6 runs (11 atoms, 6 bands): from 5 s (42 irreducible k-points) to 62 s (2,688 irreducible k-points) on 4 vCPUs (AMD EPYC), summing to 93 s.", "BoltzTraP2, band interpolation and Boltzmann transport (11 atoms, 6 bands, 7,176 irreducible k-points): 6.3 min on 32 vCPUs (AMD EPYC).", "Together these used 7.7 vCPU-hours."]}}